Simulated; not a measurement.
{"subject": "In₂O₃ with S on 2.08% of the O sites (9.5×10²⁰ cm⁻³)", "series": ["Dopants on 2.08% of the O sites of In₂O₃ (9.5×10²⁰ cm⁻³)", "S on O in In₂O₃"], "host": {"name": "In₂O₃", "space_group": "Ia-3", "conventional_vectors_ang": {"a": [0.0, 0.0, -10.157], "b": [0.0, 10.157, 0.0], "c": [10.157, 0.0, 0.0]}, "about": "Its lattice was relaxed beforehand in our DFT code, with r²SCAN.", "conduction_edge_at": "Γ", "valence_edge_at": "0.19 of the way from Γ to H"}, "cell": {"about": "One neutral dopant in a periodic cell with the undoped lattice, so the dopants form an ordered array, all of them substitutional, with no pairs, clusters or compensating defects. It doesn't show whether so much can be dissolved, or how much of it would be active in a real sample. In particular, one neutral dopant can't form a negative DX centre by taking another's electron.", "formula": "In32O47S", "nearest_dopants_apart_ang": 10.2, "vectors_ang": [[10.157, 0.0, 0.0], [0.0, 10.157, 0.0], [0.0, 0.0, 10.157]]}, "structure": {"method": "r²SCAN in VASP 6.6.1 (our patched build), on a k-mesh of 3×3×3, through Γ, with our own optimiser. PBEsol first relaxed 6 starts with no symmetry in a cell of 80 atoms: the dopant on its site, with its neighbours moved out or in, with a bond broken in either of two ways, and shaken. r²SCAN then relaxed the lowest few there, each with the symmetry that it nearly had, and the best once more with no symmetry and a bond stretched. A form with less symmetry is taken only if it's lower by about 0.03 eV. In r²SCAN, a dopant whose valence differs from the replaced atom's began with a moment, and unless one is given lost it, or was lower without it. A hybrid's own relaxation, which wasn't run, might trap a carrier that this leaves free.", "site": "O site, beside 4 In", "point_group": "1", "keeps_the_site's_symmetry": true, "dopant's_move_ang": 0.23, "bonds_ang": ["In 2.350", "In 2.419", "In 2.435", "In 2.490"], "the_replaced_atom's_bonds_ang": ["In 2.135", "In 2.183", "In 2.205", "In 2.228"], "atoms_near_the_dopant_ang": ["S 0.000 0.000 0.000", "In -0.967 1.065 1.859", "In -0.866 -1.750 -1.427", "In 1.853 0.657 -1.438", "In 1.382 -1.627 1.284", "O -1.888 2.130 0.140", "O 0.517 -0.655 -2.796", "O 0.557 -0.257 2.919", "O 2.934 -0.651 0.126", "O 0.573 -2.985 -0.329", "O 0.599 2.150 -2.292", "O -2.299 -0.297 -2.294", "O -2.234 -0.626 2.436", "O -2.202 -2.595 0.126", "O 2.836 2.147 -0.321", "O 0.477 2.563 2.452", "In -0.851 0.916 -3.479", "In -0.847 3.452 -1.253", "In -3.365 1.261 -1.251", "O 0.124 -3.031 2.454"]}, "lattice_strain": {"method": "r²SCAN in VASP 6.6.1 (our patched build): the doped cell's stress, less the undoped cell's and corrected for the plane waves' cutoff and the forces left on its atoms, over the host's stiffness. This is the strain that would free the cell, to first order, averaged over the dopant's orientations. It includes the free carriers' own effect. The bands below are at the undoped lattice, and the gap's further change is the undoped host's under this strain, in r²SCAN.", "known_error": "Against measured lattices, for 17 dopants in Si, Ge, diamond, GaAs, GaSb and two oxides, the median error in the strain over the dopants' density was 0.25 Å³, or 9%, with every sign right, which passed our check. In those oxides, Nb's in SrTiO₃ was 1% too large, and Sn's in In₂O₃ 37% too small. It has no layered host.", "mean_linear_strain_percent": 0.443, "linear_strain_over_the_dopants'_density_ang3": 4.64, "gap's_further_change_eV": -0.075}, "bands": {"method": "Each method is a self-consistent run in VASP 6.6.1 (our patched build) on the structure above, with a Gaussian smearing of 0.08 eV and no spin–orbit coupling. Our own script unfolds its orbitals by projecting them on the host's Bloch states. A doped cell's band edge is where most of the weight of the host's edge state has gone, so the dopant's own states may lie in the gap beyond it. Where the dopant splits degenerate states, an edge or valley is the mean of those that fold onto one k-point of the cell. Changes are from the same cell with no dopant, and an edge's own shift is against the mean potential at the cores of the host's atoms beyond the dopant's neighbours. A share on an atom is that of the weight within all the atoms' spheres. Carriers count as free where over half of their orbital (or 35%, if that gives a whole number of them) lies on the host's few states nearest the edge, or nearly all on its nearest dozen, and the edge itself holds some. Two filled orbitals that share one such state evenly count as one. The plane waves reach 430 eV, with the PAW files In_d_GW, O_GW and S_GW. The array folds host states near the conduction edge onto each other, and the dopant's self-consistent potential mixes them. The scattering potential is the root-mean-square matrix element between those that first become nearly level, about 1.21 eV from the edge and 0.62 Å⁻¹ apart, times the cell's volume. Where a second band is nearly level at the same wavevector, the mean includes the element with it too, which may be zero by symmetry. In the Born approximation the rate of scattering between them goes as its square. It isn't a mobility, and says nothing of scattering between other states. It's left out where the dopant mixes them strongly with further levels. Levels are from the doped cell's valence edge, and their ranges are over the k-points that were run. The dopant's own are the states with over a quarter of their weight on it, within the energies that were looked at.", "known_error": "For 11 isovalent dopants in tetrahedral hosts and In₂O₃, HSE06's change of gap, with the lattice free, always had the measured sign, and a median error of 0.02 eV, or 18% (15 to 34% in the meta-GGAs). It missed our check on the differences between one host's dopants. In our tests on F in ZnO and Al in Si, a cutoff of 620 eV with finer grids moved the meta-GGAs' change of gap, Fermi level and mass by at most 1%. For Al in 54 atoms of Si, a finer k-mesh moved HSE06's by 3%, 1% and under 1%. The array's shape matters. For 147 dopants in two shapes of cell, scaled to one concentration, r²SCAN's change of gap differed by a median of 0.012 eV (28% of it), and for one in ten by over 0.04 eV, or more than its own size. ", "HSE06, a screened hybrid": {"k_mesh": "2×2×2, shifted off Γ", "spin": "It was run without spin.", "outcome": "It gives no free carriers.", "undoped_gap_eV": 2.587, "gap_change_eV": 0.079, "conduction_edge": {"shift_eV": 0.082, "weight_kept_percent": 98, "on_the_dopant_percent": 1.3}, "valence_edge": {"shift_eV": 0.003, "weight_kept_percent": 95, "on_the_dopant_percent": 2.3, "split_between": [{"shift_eV": -0.079, "weight_percent": 20}, {"shift_eV": -0.006, "weight_percent": 67}]}, "gap_between_the_cell's_filled_and_empty_bands_at_the_k_points_run_eV": 2.131, "conduction_band_at_the_level_that_one_electron_for_each_dopant_would_reach": {"slope_over_the_undoped_band's": 1.0, "with_only_the_seven_nearest_put_down_to_the_array": 1.0, "with_the_array's_own_slowing": 0.99, "weight_kept_percent": 97, "on_the_dopant_percent": 1.3, "mostly_in_its_shell": "p", "on_the_replaced_atom_when_undoped_percent": 1.0}, "scattering_potential_for_electrons_eV_ang3": 28.0, "impurity_bands_in_the_gap": [{"range_at_its_few_k_points_eV": [0.11, 0.54], "on_the_dopant_percent": 25, "on_its_neighbours_percent": 8, "can_hold_electrons": 6}], "dopant's_own_levels": [{"shell": "p", "range_at_its_few_k_points_eV": [0.51, 0.54], "on_the_dopant_percent": 29}], "energies_looked_at_eV": [-1.1, 6.2], "notes": ["The cell's own gap is narrower than that between these edges, since other states lie between them.", "Its k-mesh is too coarse to give a wide band's mean level or filling, and may part one such band into several entries."]}, "r²SCAN, a meta-GGA": {"k_mesh": "3×3×3, through Γ", "spin": "It was run without spin.", "outcome": "It gives no free carriers.", "undoped_gap_eV": 1.647, "gap_change_eV": 0.105, "conduction_edge": {"shift_eV": 0.085, "weight_kept_percent": 97, "on_the_dopant_percent": 1.2}, "valence_edge": {"shift_eV": -0.019, "weight_kept_percent": 91, "on_the_dopant_percent": 5.0, "split_between": [{"shift_eV": -0.082, "weight_percent": 18}, {"shift_eV": 0.001, "weight_percent": 69}]}, "gap_between_the_cell's_filled_and_empty_bands_at_the_k_points_run_eV": 1.298, "conduction_band_at_the_level_that_one_electron_for_each_dopant_would_reach": {"slope_over_the_undoped_band's": 1.0, "with_only_the_seven_nearest_put_down_to_the_array": 1.0, "with_the_array's_own_slowing": 0.99, "weight_kept_percent": 97, "on_the_dopant_percent": 1.2, "mostly_in_its_shell": "p", "on_the_replaced_atom_when_undoped_percent": 0.9}, "scattering_potential_for_electrons_eV_ang3": 29.0, "impurity_bands_in_the_gap": [{"mean_eV": 0.25, "range_eV": [0.03, 0.45], "filled_percent": 100, "on_the_dopant_percent": 20, "on_its_neighbours_percent": 7, "can_hold_electrons": 6}], "energies_looked_at_eV": [-1.1, 5.3], "notes": ["The cell's own gap is narrower than that between these edges, since other states lie between them."]}, "TASK, a meta-GGA made for band gaps": {"k_mesh": "3×3×3, through Γ", "spin": "It was run without spin.", "outcome": "It gives no free carriers.", "undoped_gap_eV": 2.672, "gap_change_eV": 0.067, "conduction_edge": {"shift_eV": 0.076, "weight_kept_percent": 98, "on_the_dopant_percent": 1.1}, "valence_edge": {"shift_eV": 0.008, "weight_kept_percent": 97, "on_the_dopant_percent": 7.8, "split_between": [{"shift_eV": -0.085, "weight_percent": 18}, {"shift_eV": 0.003, "weight_percent": 69}]}, "gap_between_the_cell's_filled_and_empty_bands_at_the_k_points_run_eV": 2.279, "conduction_band_at_the_level_that_one_electron_for_each_dopant_would_reach": {"slope_over_the_undoped_band's": 1.0, "with_only_the_seven_nearest_put_down_to_the_array": 1.0, "with_the_array's_own_slowing": 0.99, "weight_kept_percent": 97, "on_the_dopant_percent": 1.2, "mostly_in_its_shell": "s", "on_the_replaced_atom_when_undoped_percent": 0.9}, "scattering_potential_for_electrons_eV_ang3": 33.0, "impurity_bands_in_the_gap": [{"mean_eV": 0.34, "range_eV": [0.23, 0.46], "filled_percent": 100, "on_the_dopant_percent": 23, "on_its_neighbours_percent": 7, "can_hold_electrons": 4}], "energies_looked_at_eV": [-1.2, 6.2], "notes": ["The cell's own gap is narrower than that between these edges, since other states lie between them."]}, "LAK, a meta-GGA made for gaps and bonding": {"k_mesh": "3×3×3, through Γ", "spin": "It was run without spin.", "outcome": "It gives no free carriers.", "undoped_gap_eV": 1.913, "gap_change_eV": 0.111, "conduction_edge": {"shift_eV": 0.091, "weight_kept_percent": 97, "on_the_dopant_percent": 1.1}, "valence_edge": {"shift_eV": -0.02, "weight_kept_percent": 91, "on_the_dopant_percent": 6.9, "split_between": [{"shift_eV": -0.084, "weight_percent": 18}, {"shift_eV": -0.001, "weight_percent": 69}]}, "gap_between_the_cell's_filled_and_empty_bands_at_the_k_points_run_eV": 1.591, "conduction_band_at_the_level_that_one_electron_for_each_dopant_would_reach": {"slope_over_the_undoped_band's": 1.0, "with_only_the_seven_nearest_put_down_to_the_array": 0.99, "with_the_array's_own_slowing": 0.99, "weight_kept_percent": 97, "on_the_dopant_percent": 1.2, "mostly_in_its_shell": "p", "on_the_replaced_atom_when_undoped_percent": 0.9}, "scattering_potential_for_electrons_eV_ang3": 34.0, "impurity_bands_in_the_gap": [{"mean_eV": 0.32, "range_eV": [0.21, 0.43], "filled_percent": 100, "on_the_dopant_percent": 22, "on_its_neighbours_percent": 7, "can_hold_electrons": 4}], "energies_looked_at_eV": [-1.1, 5.5], "notes": ["The cell's own gap is narrower than that between these edges, since other states lie between them."]}, "agreement": "The methods agree on the number of free carriers. At the undoped lattice the gap widens in HSE06, r²SCAN, TASK and LAK."}, "run_times": ["PBEsol relaxation of a doped cell in VASP, 6 runs (80 atoms): 331 to 527 s each on 8 vCPUs (AMD EPYC).", "r²SCAN relaxation of a doped cell in VASP, 2 runs (80 atoms): 4,344 to 5,610 s each on 32 vCPUs (AMD EPYC).", "r²SCAN bands of the doped cell in VASP (80 atoms): 2,274 s on 32 vCPUs (AMD EPYC).", "r²SCAN bands of the undoped cell in VASP (80 atoms): 659 s on 32 vCPUs (AMD EPYC).", "TASK bands of the doped cell in VASP (80 atoms): 3,329 s on 32 vCPUs (Intel Xeon).", "the undoped cell's bands in VASP, with no result: 1,878 s on 32 vCPUs (Intel Xeon).", "TASK bands of the undoped cell in VASP (80 atoms): 966 s on 32 vCPUs (AMD EPYC).", "LAK bands of the doped cell in VASP (80 atoms): 2,337 s on 32 vCPUs (AMD EPYC).", "LAK bands of the undoped cell in VASP (80 atoms): 661 s on 32 vCPUs (Intel Xeon).", "HSE06 bands of the doped cell in VASP (80 atoms): 9,986 s on 32 vCPUs (AMD EPYC).", "HSE06 bands of the undoped cell in VASP (80 atoms): 4,072 s on 32 vCPUs (AMD EPYC).", "r²SCAN stress of the doped cell in VASP (80 atoms): 2,486 s on 32 vCPUs (Intel Xeon).", "r²SCAN stress of the undoped cell in VASP (80 atoms): 1,470 s on 16 vCPUs (AMD EPYC)."]}